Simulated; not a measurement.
{"formula": "Na3Mg2UTe6", "space_group": "C2/m", "property": "refractive index and optical absorption", "method": {"name": "r²SCAN+rVV10 by independent particles, moved to HSE06's gap, without excitons, local fields, phonons or spin–orbit coupling", "program": "dft", "known_error": "We have no test on magnets, and in our tests on 54 other crystals with direct gaps over 1.2 eV, it missed the refractive index measured below the gap by 3% on average."}, "notes": ["Spin–orbit coupling, which is left out, splits a partly filled f shell, and may change the gap and this spectrum markedly.", "The onsets share the error of HSE06's gap. We have no test on such magnets, and in our tests on four magnetic dioxides of actinides HSE06 missed the measured gap by 0.3 eV on average.", "The remaining notes are on the crystal's structure and ground state.", "A partly filled 5f shell has several states in r²SCAN, and a calculation can end in one that is up to 0.1 eV per atom above the lowest, with another gap and another ranking of the magnetic orders.", "The ground state's moments on uranium are the spins alone, without the orbital moments that spin–orbit coupling brings. The real moments on uranium, and their order, may be quite different, or they may vanish.", "With moments on an open 5f shell, the gap in r²SCAN+rVV10 was typically one to two thirds of HSE06's in our tests, both without spin–orbit coupling, which may narrow them.", "r²SCAN+rVV10 can choose the wrong magnetic order, or give one to a crystal that really has none."], "values": {"refractive_index_at_long_wavelengths": 2.85, "electronic_permittivity": 8.11, "refractive_index_at_589_nm": 3.03, "refractive_index_at_589_nm_by_polarisation": {"at 29° from c": 2.72, "at 24° from a": 3.05, "at 22° from b": 3.3}, "birefringence_at_long_wavelengths": 0.256, "birefringence_at_589_nm": 0.578, "abbe_number": null, "onset_of_direct_absorption_at_1_per_μm_eV": 1.39, "onset_above_band_gap_eV": 0.14, "onset_of_direct_absorption_at_10_per_μm_eV": 1.66, "direct_absorption_at_589_nm_per_μm": 18, "efficiency_of_an_ideal_solar_cell_0.5_μm_thick_by_direct_absorption_percent": 29.5}, "structure": {"cell": {"a": 7.417, "b": 12.836, "c": 7.817, "beta": 108.43}, "sites": [["Na", "2a", 0, 0, 0], ["Na", "4g", 0, 0.3355, 0], ["Mg", "4h", 0, 0.1671, 0.5], ["U", "2d", 0, 0.5, 0.5], ["Te", "4i", 0.2402, 0, 0.7257], ["Te", "8j", 0.243, 0.3326, 0.7277]], "relaxed_in": "r²SCAN+rVV10", "starting_structure": "a calculated one from the Alexandria database"}, "ground_state": {"method": "r²SCAN+rVV10", "program": "dft", "energy_above_hull_meV_per_atom": 11, "magnetic_order": "antiferromagnetic"}, "notes_on_the_results": {"notes": ["Every transition is moved up by 0.40 eV, which makes the least direct gap 1.32 eV, as in HSE06. The band gap in HSE06 is 1.25 eV, and without phonons nothing is absorbed between the two.", "The transition across r²SCAN+rVV10's least direct gap is weak: its Kane energy 2|p|²/m is 0.01 eV, as a mean over polarisations. The first transition at that point whose mean Kane energy is 1 eV or more lies 2.59 eV higher.", "Some polarisation reaches 1 per μm at 1.38 eV, and at 1.47 eV all of them do, a spread of 0.09 eV. The first polarisation lies at 8° from b and the last nearly perpendicular to the ab plane, 90° apart.", "Up to 8 eV, the mean ε₂, smoothed by 0.1 eV, has peaks of 5.3 at 1.8 eV, 8.1 at 4.1 eV and 10 at 5.9 eV.", "Light of 589 nm lies above the direct gap, so the index there is the real part of a complex one, which we haven't tested and which can change fast with the wavelength. The mean index doesn't rise from 656 nm to 486, where it is 3.00 and 2.76, so it has no Abbe number.", "Sunlight (AM1.5G) offers 37.6 mA/cm² above the band gap of 1.25 eV, of which a film 500 nm thick on a mirror, with no reflection at its front, absorbs 33.7 by direct transitions. With only the radiative loss of a perfect absorber with that gap, a film's efficiency would be 29.5%.", "In a magnet one shift for all transitions is crude, and those within an ion's own shell, which colour many such crystals, are missing. With uranium, spin–orbit coupling could lower the edge by anything from almost nothing to about 1.2 eV, and no value from this spectrum is corrected for that. If p, d or f levels of uranium and Te form a band edge, spin–orbit coupling mixes them, which can brighten a weak or forbidden transition, though not one that parity forbids, and can shrink the spread between polarisations. r²SCAN+rVV10 misplaces the f levels of uranium, so the transitions from or to them are unreliable."]}, "run_times": {"this_property": ["HSE06 single point with band energies, 2 runs (24 atoms, 18 k-points, bands at 7 k-points, spin-polarised): 26 to 35 min each on 32 vCPUs (Intel Xeon).", "PBEsol+U single point, 2 runs (24 atoms, 4 k-points, spin-polarised): 38 s to 2.4 min each on 4 vCPUs (Intel Xeon).", "PBEsol+U search for the lowest filling of the orbitals (24 atoms, 4 k-points, spin-polarised, light settings): 12 min on 4 vCPUs (Intel Xeon).", "r²SCAN+rVV10 single point with independent-particle optics, 2 runs (24 atoms, 90 k-points, spin-polarised): 3.4 min (1 k-point for the optics, 62 empty bands) and 91 min (148 empty bands, k·p interpolation between the k-points) on 16 vCPUs (Intel Xeon).", "Together these used 59 vCPU-hours."]}}